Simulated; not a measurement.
{"what": "The least recoil energy that knocks MoF off a surface, as in sputtering and in the ion step of plasma atomic layer etching", "surface": "bare Mo(100), then modified (added F: 12 in the cell, or 15.2 per nm²)", "kick": "It's given to the group MoF, led by its Mo, with ligands that it shared with its neighbours, along the outward normal. All its atoms get the same velocity, whereas a real collision usually hits one. Of a recoil of the Mo alone, only 83% would be the motion of the group as a whole, so its threshold could be quite different.", "series": "Other records change the material, its ending, the modifier, its coverage, the kicked atoms or the angle.", "method": "Born–Oppenheimer molecular dynamics in plane-wave PAW DFT, with r²SCAN in VASP, a cutoff of 400 eV and no dipole correction. It has a shifted 2×2 mesh, Gaussian smearing of 0.2 eV, whose free energy it follows, and the PAW files F and Mo.", "search": "The kicked atoms are given one common velocity, and the rest start still, at 0 K. Velocity Verlet moves them on VASP's forces, with no thermostat and a time step that keeps each move under about 0.1 Å. As bonds stretch, the electrons are solved again from spin-polarised starts, and a lower state is taken. A trial near the threshold then goes back to about where that state became the lower. The energy that it still gains is added to the outward motion of the kicked atoms and their ligands. A trial ends once the leading atom has turned back, or has come clear, with whatever it carries, by 2.5 Å more than the covalent radii's sum and at least 4 Å, or by 0.8 Å less once it's over the whole slab and pulled by under 0.2 eV/Å. One that does neither in 1.6 ps or 700 steps, or that nears the slab's next image, counts as not leaving. One that is clear counts as leaving if it has energy to spare. That is its kinetic energy along the normal, less the binding that remains and the numerical drift of the total energy, of which a hot molecule, or one with atoms that weren't kicked, is charged only its rise's share. The binding comes from the slab and the fragment calculated apart, each neutral and as it stands. Kicks are tried until one that takes it off and one that doesn't lie within 6%. That assumes that a stronger kick never does less, which can fail where the atom runs into others or can take them with it.", "limits": "This is one site and one direction, and counts only the first flight. What leaves is taken to be neutral, and the electrons stay in their lowest state that was found. Their total spin is free to change, which a real flight may be too quick for, and would then cost more. There are no vibrations, which would spread the threshold, and no spin–orbit coupling, which would lower it for a heavy open-shell atom. It isn't the ion energy at which sputtering begins, since an ion passes on only part of its energy, and that has to be turned outwards.", "check_against_measurements": "Three thresholds in r²SCAN were checked against electron-beam damage. A threshold's largest part is the energy to free an atom, which was checked by 24 elements' cohesive energies, without zero-point or spin–orbit terms. In r²SCAN those are a mean of 0.36 eV (6%) off, and the differences between elements 0.51 eV (25%), of which 94% have the right sign. The three thresholds meet the marks that were set beforehand, but those differences miss theirs, of 20%, so a comparison between elemental solids is rough. Mo's own cohesive energy is 5.70 eV, 16.5% under the measured one (Kittel, 2005). Its bonds to other elements weren't checked.", "slab": "Mo₅₆F₁₂, over 79 Å². The slab was cut from the bulk crystal, with 7 atomic layers. The lowest 2 are held at the bulk's places. The modified layer is the lowest, in r²SCAN+rVV10 in our DFT code, of those that learned potentials proposed after 16,357 trial structures. A plasma leaves a layer that is less ordered, and often thicker. Its lattice is r²SCAN+rVV10's, from our DFT code. Its free atoms were relaxed in r²SCAN in VASP, to a largest force of 0.03 eV/Å.", "threshold_in_r²SCAN": {"no_threshold": "The search was stopped unfinished, for want of computing time. A kick of 6.269 eV took the Mo off, as MoF₃. The threshold may be much lower."}, "the_kicked_atoms": {"about": "In r²SCAN, before the kick. Bonds are judged by distance, up to 1.25 times the covalent radii's sum, but none is counted between a compound's cations, and only one for an H on a non-metal. Bader's charges scatter by about 0.1 e between like atoms.", "kicked_mass_Da": 114.9, "depth_of_the_Mo_under_the_highest_atom_Å": 1.35, "bonds_to_the_rest_Å": {"Mo–Mo": [2.69, 2.69, 2.79, 2.79, 2.95, 3.14, 3.14, 3.15, 3.33], "Mo–F": [2.09, 2.09], "F–Mo": [2.08]}, "bonds_within_the_group_Å": {"Mo–F": [2.08]}, "in_the_way": "Going straight, a kicked Mo would pass 1.59 Å from F 64. They're 2.09 Å apart at rest, and their covalent radii sum to 2.11. That atom is carried off too.", "Bader_charges_e": {"the_kicked_Mo": 0.89, "the_whole_group": 0.28, "mean_of_the_atoms_that_hold_it": {"F": -0.61, "Mo": 0.39}}}, "frozen_removal_energy": {"about": "The energy to take the kicked atoms far away with every atom frozen, theirs and the slab's, as single points on the r²SCAN structure. The slab and the free atoms are each neutral, and each the lowest that a few starting spins led to. The other methods start from r²SCAN's electronic states, and only rVV10 has long-range dispersion. Nothing relaxes, so it's more than a desorption energy.", "eV": {"r²SCAN": 8.47, "r²SCAN+rVV10": 9.02, "PBEsol": 9.83, "RPBE": 7.21}, "the_methods": "agree that it costs energy", "spread_eV": 2.63, "spread_%_of_r²SCAN's": 31.0, "moments_in_r²SCAN_μB": {"free MoF": 5, "the slab that is left": 0.0}}, "trials_in_r²SCAN": [{"kick_eV": 6.269, "outcome": "MoF₃ leaves", "after_fs": 370, "steps_calculated": 128, "highest_rise_of_the_group's_centre_Å": 4.43, "kinetic_energy_along_the_normal_eV": 0.45, "binding_that_remains_eV": 0.07, "spare_eV": 0.32, "drift_of_the_total_energy_%_of_the_kick": 2.8}, {"kick_eV": 7.29, "outcome": "MoF₃ leaves", "after_fs": 285, "steps_calculated": 107, "highest_rise_of_the_group's_centre_Å": 3.99, "kinetic_energy_along_the_normal_eV": 0.58, "binding_that_remains_eV": 0.09, "spare_eV": 0.43, "drift_of_the_total_energy_%_of_the_kick": 1.8}, {"kick_eV": 7.691, "outcome": "MoF₃ leaves", "after_fs": 264, "steps_calculated": 87, "highest_rise_of_the_group's_centre_Å": 3.93, "kinetic_energy_along_the_normal_eV": 0.63, "binding_that_remains_eV": 0.09, "spare_eV": 0.49, "gained_by_changes_of_spin_state_eV": 0.03, "drift_of_the_total_energy_%_of_the_kick": 1.2}, {"kick_eV": 8.516, "outcome": "MoF₃ leaves", "after_fs": 230, "steps_calculated": 81, "highest_rise_of_the_group's_centre_Å": 4.0, "drift_of_the_total_energy_%_of_the_kick": 0.1}, {"kick_eV": 10.93, "outcome": "MoF₃ leaves", "after_fs": 183, "steps_calculated": 79, "highest_rise_of_the_group's_centre_Å": 4.33, "kinetic_energy_along_the_normal_eV": 1.65, "binding_that_remains_eV": 0.21, "spare_eV": 1.36, "gained_by_changes_of_spin_state_eV": 0.01, "drift_of_the_total_energy_%_of_the_kick": 1.1}, {"kick_eV": 12.16, "outcome": "MoF₃ leaves", "after_fs": 175, "steps_calculated": 82, "highest_rise_of_the_group's_centre_Å": 4.52, "kinetic_energy_along_the_normal_eV": 2.15, "binding_that_remains_eV": 0.12, "spare_eV": 1.97, "gained_by_changes_of_spin_state_eV": 0.01, "drift_of_the_total_energy_%_of_the_kick": 0.8}], "tests_of_the_method": {"The frozen removal energy in r²SCAN on a shifted 4×4 mesh": {"eV": 8.54, "difference_eV": 0.07, "difference_%": 0.8}}, "structure": {"about": "In Å, with atoms counted from 0.", "cell": [[8.893, 0.0, 0.0], [0.0, 8.893, 0.0], [0.0, 0.0, 24.8]], "symbols": ["Mo", "Mo", "Mo", "Mo", "Mo", "Mo", "Mo", "Mo", "Mo", "Mo", "Mo", "Mo", "Mo", "Mo", "Mo", "Mo", "Mo", "Mo", "Mo", "Mo", "Mo", "Mo", "Mo", "Mo", "Mo", "Mo", "Mo", "Mo", "Mo", "Mo", "Mo", "Mo", "Mo", "Mo", "Mo", "Mo", "Mo", "Mo", "Mo", "Mo", "Mo", "Mo", "Mo", "Mo", "Mo", "Mo", "Mo", "Mo", "Mo", "Mo", "Mo", "Mo", "Mo", "Mo", "Mo", "Mo", "F", "F", "F", "F", "F", "F", "F", "F", "F", "F", "F", "F"], "positions": [[0.0, 2.223, 2.0], [2.223, 4.446, 2.0], [0.0, 6.67, 2.0], [2.223, 0.0, 2.0], [4.446, 2.223, 2.0], [6.67, 4.446, 2.0], [4.446, 6.67, 2.0], [6.67, 0.0, 2.0], [0.0, 0.0, 3.572], [2.223, 2.223, 3.572], [0.0, 4.446, 3.572], [2.223, 6.67, 3.572], [4.446, 0.0, 3.572], [6.67, 2.223, 3.572], [4.446, 4.446, 3.572], [6.67, 6.67, 3.572], [0.001, 6.67, 5.13], [2.222, -0.001, 5.13], [4.445, 6.669, 5.13], [6.67, 0.001, 5.13], [0.0, 4.446, 6.708], [2.223, 6.669, 6.701], [4.446, 4.446, 6.701], [6.669, 6.67, 6.709], [0.003, 2.226, 8.272], [2.22, 4.443, 8.272], [4.444, 2.22, 8.272], [6.673, 4.449, 8.272], [0.001, 0.0, 9.803], [2.223, 2.223, 9.819], [4.446, 0.0, 9.82], [6.671, 2.223, 9.803], [0.066, 6.736, 11.411], [2.157, -0.069, 11.41], [4.379, 6.601, 11.411], [6.738, 0.067, 11.411], [-0.001, 11.115, 5.13], [2.224, 4.447, 5.13], [4.447, 11.117, 5.13], [6.669, 4.445, 5.13], [0.0, 8.893, 6.701], [2.223, 11.116, 6.708], [4.446, 8.893, 6.708], [6.67, 11.116, 6.701], [-0.003, 6.666, 8.272], [2.227, 8.895, 8.272], [4.449, 6.672, 8.272], [6.667, 8.889, 8.272], [0.0, 4.446, 9.819], [2.223, 6.669, 9.803], [4.447, 4.446, 9.803], [6.67, 6.669, 9.82], [-0.065, 11.048, 11.411], [2.291, 4.512, 11.411], [4.515, 11.182, 11.41], [6.603, 4.38, 11.411], [5.318, 5.318, 12.76], [5.8, 1.352, 12.76], [3.337, 1.109, 12.656], [-1.349, 11.989, 12.759], [1.113, 12.226, 12.657], [3.575, 3.573, 12.759], [0.873, 9.763, 12.759], [7.78, 5.559, 12.658], [8.02, -0.872, 12.76], [5.557, 7.782, 12.656], [1.35, 5.796, 12.759], [3.095, -1.354, 12.76]], "held_atoms": [0, 1, 2, 3, 4, 5, 6, 7, 8, 9, 10, 11, 12, 13, 14, 15], "kicked_atoms": [32, 63], "direction_of_the_kick": [0, 0, 1], "moves_of_over_0.2_Å_by_the_end_of_the_trial_at_6.269_eV": {"Mo 32": [-0.02, -0.02, 4.47], "Mo 35": [-0.15, 0.06, -0.17], "Mo 53": [0.06, -0.15, -0.17], "F 63": [2.32, 2.3, 4.21], "F 64": [-0.81, -0.85, 2.72], "F 66": [-0.79, -0.78, 2.71]}}, "run_times": ["r²SCAN relaxation in VASP (68 atoms): 1,235 s on 32 vCPUs (AMD EPYC).", "single point in VASP (r²SCAN), 10 runs (64 to 68 atoms): 171 to 1,571 s each on 32 vCPUs (AMD EPYC, Intel Xeon).", "single points of a free atom or molecule in VASP, in several spin states (r²SCAN), 7 runs (2 to 4 atoms): 238 to 457 s each on 16 vCPUs (AMD EPYC, Intel Xeon).", "a leg of a r²SCAN trajectory in VASP, 24 runs (68 atoms): 2,443 to 13,116 s each on 32 vCPUs (AMD EPYC, Intel Xeon).", "single points in VASP (r²SCAN, r²SCAN+rVV10, PBEsol, RPBE), 2 runs (66 to 68 atoms): 349 to 447 s each on 32 vCPUs (AMD EPYC, Intel Xeon).", "single points of a free atom or molecule in VASP, in several spin states (r²SCAN, r²SCAN+rVV10, PBEsol, RPBE) (2 atoms): 412 s on 16 vCPUs (AMD EPYC).", "r²SCAN single point in VASP, with Bader's charges by critic2 (68 atoms): 239 s on 32 vCPUs (AMD EPYC)."]}